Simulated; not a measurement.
{"formula": "Ba2NiPdO5", "space_group": "Cmc2_1", "property": "band gap", "method": {"name": "HSE06, without phonons or spin–orbit coupling", "program": "dft", "known_error": "In our tests HSE06 left no gap in two magnets that are measured to have one of about 1 eV or more."}, "notes": ["The calculation keeps the crystal's symmetry, so it could miss a gap that needs orbitals or charges to order, or atoms to pair.", "Spin–orbit coupling, which is left out, can open a gap in a partly filled 4d or 5d shell.", "The remaining notes are on the crystal's structure and ground state.", "r²SCAN+U can choose the wrong magnetic order, or give one to a crystal that really has none."], "caution": "The crystal's structure or ground state is in some doubt; see the notes after the results.", "values": {"band_gap_eV": 0.0, "sizes_of_the_largest_moments_within_atomic_spheres_μB": {"Ni": 1.71, "O": 0.2, "Pd": 0.19}}, "structure": {"cell": {"a": 3.469, "b": 14.97, "c": 10.446}, "sites": [["Ba", "4a", 0, 0.1145, 0], ["Ba", "4a", 0, 0.1295, 0.3822], ["Ni", "4a", 0, 0.4382, 0.2334], ["Pd", "4a", 0, 0.2104, 0.6728], ["O", "4a", 0, 0.0718, 0.658], ["O", "4a", 0, 0.2875, 0.0552], ["O", "4a", 0, 0.3087, 0.2934], ["O", "4a", 0, 0.3434, 0.6874], ["O", "4a", 0, 0.4966, 0.3917]], "relaxed_in": "r²SCAN+U (U = 2.4 eV on Ni)", "starting_structure": "a calculated one from the Alexandria database"}, "ground_state": {"method": "r²SCAN+U", "program": "dft", "energy_above_hull_meV_per_atom": 168, "band_gap_eV": 0.0, "magnetic_order": "ferromagnetic", "kind_of_order_is_decided_in_this_method": false}, "notes_on_the_results": {"notes": ["Neither spin has a gap at the Fermi level in HSE06.", "The remaining notes are on the crystal's structure and ground state.", "The magnetic order is undecided, since the lowest states are too close to rank with confidence.", "The crystal comes out as a metal with its U, which suits insulators: a U favours moments, and an order of charges or orbitals that would open a gap can be missed."]}, "run_times": {"this_property": ["HSE06 single point with band energies (18 atoms, 81 k-points, bands at 8 k-points, spin-polarised): 2.5 min on 16 vCPUs (AMD EPYC).", "HSE06 single point with band energies (18 atoms, 81 k-points, bands at 8 k-points, spin-polarised): 99 s on 32 vCPUs (AMD EPYC).", "PBEsol+U single point, 2 runs (18 atoms, 10 k-points, spin-polarised): 14 s each on 4 vCPUs (AMD EPYC).", "PBEsol+U search for the lowest filling of the orbitals (18 atoms, 10 k-points, spin-polarised, light settings): 2.8 min on 4 vCPUs (AMD EPYC).", "Together these used 1.8 vCPU-hours."]}}